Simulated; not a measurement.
{"formula": "SrMg2MnSe4", "space_group": "Cmcm", "property": "altermagnetism and spin splitting", "method": {"name": "r²SCAN", "program": "dft", "known_error": "Its classing of a given order agreed with a second analysis for all 137 antiferromagnets in our tests, so it is as sure as the calculated order and structure."}, "notes": ["The remaining notes are on the crystal's structure and ground state.", "r²SCAN can choose the wrong magnetic order, or give one to a crystal that really has none."], "caution": "The crystal's structure or ground state is in some doubt; see the notes after the results.", "structure": {"cell": {"a": 4.023, "b": 13.53, "c": 13.909}, "sites": [["Sr", "4c", 0, 0.1265, 0.25], ["Mg", "8f", 0, 0.3747, 0.0497], ["Mn", "4c", 0, 0.8504, 0.25], ["Se", "4a", 0, 0, 0], ["Se", "4c", 0, 0.4543, 0.25], ["Se", "8f", 0, 0.2621, 0.611]], "relaxed_in": "r²SCAN", "starting_structure": "a calculated one from the Alexandria database"}, "values": {"is_altermagnet": false, "largest_spin_moment_within_a_sphere_μB": 4.09}, "ground_state": {"method": "r²SCAN", "program": "dft", "energy_above_hull_meV_per_atom": 92, "magnetic_order": "antiferromagnetic"}, "notes_on_the_results": {"notes": ["In the calculated order, spins are opposed in all of the Mn–Mn pairs at 4.02 Å. The real crystal's pattern can be another.", "It isn't an altermagnet, since a translation takes one spin's atoms to the other's, which makes the two spins' bands the same at every k-point. None of the orders that were searched is one.", "The remaining notes are on the crystal's structure and ground state.", "Without a U, the gap in r²SCAN of a compound with moments on an open d shell can be several times too narrow."]}}